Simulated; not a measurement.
{"formula": "ScCrRu2C", "space_group": "P4/mmm", "property": "orbital make-up of the electronic states", "method": {"name": "r²SCAN, with Löwdin's projections of the states", "program": "our DFT code", "known_error": "In our tests on 61 crystals, our DFT code and VASP agreed within 0.05 eV on a centre and 1 point on a share nine times in ten, but another choice of orbitals often changes a share by 10 to 60% of itself, and typically moves a centre by 0.1 eV, or by 0.3 for an early metal's d and 0.7 for a metal's p."}, "notes": ["Our DFT code projects the states on free atoms' orbitals, made orthogonal by Löwdin's method, and our own script averages over energy, so counts and shares are approximate.", "A shell's centre is the mean energy of the middle 80% of its filled states, over all its element's atoms, and its marks are the means around their 10% and 90% points. Its count includes its share of the bonds, so a formally empty shell has one too.", "Energies are from the Fermi level, and states are counted down to −12 eV, or −17 for Sc 3d, Cr 3d and C 2p. A shell may have gaps between its marks, so its centre is a mean and needn't be a level. Weight in a distant band can pull a mark far out, and the centre too.", "Densities of states are of both spins, and are converged to about 5%, except beside narrow peaks and in dips. Those at the Fermi level are averaged over about 0.1 eV, so beside a steep edge they take in its tail.", "The rest of the states lies in shells that aren't named, such as most elements' outer s, or in no orbital, as between the atoms. Most metals' empty p shells aren't projected on, so their neighbours' counts and shares take in part of that weight.", "The d shell of Sc is wide enough to take in part of the neighbours' states, so its weight in the filled states and at the Fermi level can be too high.", "The remaining notes are on the crystal's structure and ground state.", "r²SCAN puts the magnetic metals Cr, Fe and Co too low in energy beside many of their compounds, so one that has been made can seem unstable, most of all where that element is among its competing phases.", "r²SCAN can give a metal moments that are too large, or that the real one lacks, and can choose the wrong order."], "structure": {"cell": {"a": 4.107, "c": 3.957}, "sites": [["Sc", "1a", 0, 0, 0], ["Cr", "1c", 0.5, 0.5, 0], ["Ru", "2e", 0, 0.5, 0.5], ["C", "1d", 0.5, 0.5, 0.5]], "relaxed_in": "r²SCAN", "starting_structure": "a calculated one from the Alexandria database"}, "values": {"filled_shells": {"Sc 3d": {"electrons_per_atom": 1.7, "centre_eV": -2.1, "lower_mark_eV": -4.2, "upper_mark_eV": -0.5}, "Cr 3d": {"electrons_per_atom": 4.9, "centre_eV": -2.22, "lower_mark_eV": -5.1, "upper_mark_eV": -0.7}, "Ru 4d": {"electrons_per_atom": 7.2, "centre_eV": -2.45, "lower_mark_eV": -5.2, "upper_mark_eV": -0.7}, "C 2p": {"electrons_per_atom": 3.3, "centre_eV": -5.1, "lower_mark_eV": -6.8, "upper_mark_eV": -2.1}}, "states_at_the_fermi_level_per_eV_per_atom": 0.19, "mean_states_per_eV_per_atom_in_ranges_from_the_fermi_level": {"−1.5 to 0 eV": 0.99, "−0.3 to 0 eV": 0.33, "0 to 0.3 eV": 0.16, "0 to 1.5 eV": 0.5}, "shares_at_the_fermi_level_percent": {"Ru 4d": 40, "Cr 3d": 19, "Sc 3d": 13, "C 2p": 3, "the rest": 25}, "states_at_the_fermi_level_per_eV_per_atom_of_its_element": {"Sc 3d": 0.12, "Cr 3d": 0.18, "Ru 4d": 0.19, "C 2p": 0.025}}, "ground_state": {"method": "r²SCAN", "program": "our DFT code", "energy_above_hull_meV_per_atom": 26, "magnetic_order": "antiferromagnetic"}, "notes_on_the_results": {"notes": ["Within 1.5 eV of the Fermi level the density of states, per eV and atom and averaged over about 0.1 eV, is highest (1.44) at −1.10 eV. Within 1.5 eV of the Fermi level it is lowest (0.15) at +0.15 eV."]}, "run_times": {"this_property": ["Our DFT code, r²SCAN single point with density of states (10 atoms, 9×9×9 k-mesh, 16×16×16 k-mesh for the density of states, spin-polarised): 59 s on 16 vCPUs (AMD EPYC)."]}}